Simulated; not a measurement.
{"material": "amorphous Si₅₁H₄₉ at 1.760 g/cm³", "family": "covalent amorphous films", "design": {"base": "Si", "second": "H", "second_percent": 49, "third": null, "third_percent": 0, "fourth": null, "fourth_percent": 0, "packing": 87}, "nominal_atomic_percent": {"H": 49.0, "Si": 51.0}, "method": "One cell of this glass, which learned potentials quenched from the melt and DFT then relaxed. One cell's values scatter about the glass's. Springs hindered gas molecules from forming while it was hot, and where there is Si they also hinder any O from bonding to C or H. The density is an input. So fast a quench leaves far more dangling bonds than a real film has, and the composition may really crystallise or unmix. VASP then calculated the cells in r²SCAN+rVV10 at one k-point, without spin. A cell counts as relaxed if no force is over 0.15 eV/Å. A learned potential proposes how the ions follow a strain or a field, and directions in which it slides are pinned. That can leave one cell's modulus a fifth too high. The moduli are Voigt's averages, an upper bound. Neighbours are counted within 0.4 Å of the sum of their covalent radii but not across four-membered rings, and their means are over the atoms other than hydrogen. The mean bond length averages each kind of bond's median, and leaves out bonds to hydrogen. The formation energy is from the elements' crystals and molecules, whose runs had their own cutoff and k-meshes, with no correction. The electrons' responses are plain r²SCAN's. The spectrum is of independent electrons on a finer mesh, with the empty bands raised by HSE06's shift. The index is at 633 nm, from ε∞ in a finite field, with that spectrum's dispersion. A defect's absorption can pull a cell's index below √ε∞.", "check_against_measurements": {"summary": "Against measurements on deposited films, at their measured densities, this method's mean error, and its root-mean-square error in a change, were: Young's modulus 15% high and 31% (9 cases, and 4 with no value); index 31% high and 76% (10 cases, and 7 with no value); dielectric constant κ 4% low and 23% (13 cases, and 1 with no value). Over amorphous materials of all sorts, they were 1% high and 2% for 50 bond lengths, and 1% high and 13% for 53 coordination numbers. The index did no better than predicting no change. No formation energy or thermal conductivity was compared.", "properties": {"Young's modulus": {"bar": "missed, with an error in a change of 31%, against a bar of 22% and 143% for predicting no change", "least_change_taken_as_resolved": "37%"}, "dielectric constant κ": {"bar": "missed, with an error in a change of 23%, against a bar of 15% and 40% for predicting no change", "least_change_taken_as_resolved": "27%"}, "mean bond length": {"bar": "missed, with an error in a change of 2.7% among films, against a bar of 2% and 22% for predicting no change", "least_change_taken_as_resolved": "4%"}, "mean coordination number": {"bar": "missed, with an error in a change of 13% (15% among films), against a bar of 10% and 69% for predicting no change", "least_change_taken_as_resolved": "17%"}}, "failed": {"refractive index": "an error in a change of 76%, against a bar of 3.5% and 18% for predicting no change"}}, "atoms_in_the_cell": {"H": 74, "Si": 77}, "density_g_per_cm3": 1.76, "youngs_modulus_gpa": 47.832, "mean_coordination": 3.974, "mean_bond_length_angstrom": 2.342, "formation_energy_ev_per_atom": 0.156, "pressure_gpa": 1.292, "static_dielectric_constant": 8.274, "refractive_index": 2.777, "bulk_modulus_gpa": 29.982, "shear_modulus_gpa": 19.379, "electronic_dielectric_constant": 6.94, "hse06_gap_between_levels_at_gamma_ev": 1.378, "failures": [], "structure_from_the_learned_potential": {"cubic_cell_side_angstrom": 12.828, "positions_angstrom": {"H": [[5.858, 9.344, 10.02], [9.421, 3.031, 1.71], [2.496, 1.871, 12.022], [0.316, 3.505, 10.549], [9.724, 2.319, 12.101], [11.779, 5.407, 7.108], [0.831, 6.572, 7.327], [6.136, 7.086, 10.149], [5.721, 4.035, 7.606], [3.096, 8.322, 10.214], [1.156, 10.828, 7.621], [1.267, 9.593, 5.909], [4.084, 3.645, 11.564], [0.234, 0.281, 12.289], [5.613, 1.827, 6.755], [7.592, 1.479, 10.29], [10.596, 4.304, 3.347], [3.439, 10.116, 11.638], [10.391, 8.808, 1.537], [12.478, 3.781, 2.509], [6.074, 7.697, 0.143], [5.258, 1.867, 10.728], [7.452, 2.165, 12.405], [8.37, 4.367, 12.648], [1.921, 12.451, 2.236], [10.138, 10.607, 0.519], [6.304, 4.094, 11.518], [11.802, 1.568, 2.394], [6.435, 5.948, 8.0], [3.833, 9.554, 2.013], [10.952, 3.982, 10.938], [2.711, 8.99, 4.155], [8.262, 0.441, 0.802], [2.759, 1.928, 2.355], [0.635, 1.596, 8.149], [11.597, 2.138, 4.966], [1.13, 11.091, 11.359], [9.221, 2.998, 9.607], [1.196, 1.234, 10.416], [3.797, 12.473, 11.368], [6.726, 0.011, 5.848], [2.405, 10.926, 9.646], [8.421, 7.316, 12.052], [8.692, 0.214, 11.571], [3.088, 2.528, 9.896], [10.377, 0.5, 0.813], [12.822, 8.915, 0.152], [12.1, 2.353, 12.287], [1.478, 1.676, 4.31], [1.851, 10.038, 1.962], [3.755, 9.334, 8.341], [2.986, 12.713, 4.467], [5.026, 6.399, 2.239], [4.708, 4.502, 1.588], [0.625, 9.511, 9.48], [10.336, 6.377, 1.577], [11.462, 4.862, 0.193], [10.145, 4.594, 5.617], [1.778, 1.976, 6.368], [5.24, 5.057, 9.739], [7.894, 6.592, 1.678], [0.746, 11.804, 5.69], [3.292, 11.588, 0.695], [4.298, 2.312, 0.674], [0.726, 4.367, 12.557], [12.04, 3.093, 6.682], [10.061, 6.641, 4.486], [7.938, 8.779, 1.222], [2.977, 7.008, 3.178], [12.604, 6.269, 11.259], [1.597, 4.491, 6.511], [4.249, 0.482, 1.741], [3.476, 7.456, 0.808], [12.384, 7.88, 5.995]], "Si": [[0.606, 4.234, 9.288], [4.029, 11.319, 12.275], [5.104, 9.251, 2.732], [9.225, 9.617, 4.348], [3.72, 12.742, 7.481], [9.554, 3.952, 8.513], [7.829, 8.676, 7.882], [10.953, 10.83, 12.129], [2.392, 6.785, 0.047], [4.439, 7.052, 3.429], [6.323, 2.681, 7.727], [0.992, 4.369, 2.765], [7.956, 11.441, 3.516], [9.246, 3.876, 2.928], [3.893, 6.45, 7.051], [0.488, 0.626, 9.268], [7.311, 12.276, 1.342], [1.698, 5.967, 6.286], [8.842, 10.439, 9.502], [11.001, 0.876, 5.492], [9.759, 7.078, 11.438], [4.116, 8.765, 7.016], [11.934, 11.341, 2.877], [0.568, 6.109, 4.246], [5.506, 0.325, 2.513], [7.115, 3.577, 12.647], [7.592, 8.268, 5.324], [6.993, 11.808, 6.887], [7.056, 6.823, 9.016], [4.16, 3.229, 4.902], [10.974, 2.562, 11.344], [10.945, 9.213, 2.855], [0.285, 7.581, 0.77], [10.539, 9.108, 10.592], [7.609, 5.486, 2.626], [11.754, 4.067, 7.752], [11.161, 6.304, 0.342], [3.17, 2.188, 6.854], [6.244, 1.49, 9.692], [9.196, 11.591, 7.49], [9.196, 6.051, 9.398], [8.151, 2.513, 4.496], [2.3, 2.658, 3.563], [6.504, 8.92, 0.873], [5.709, 12.278, 8.763], [7.216, 6.021, 4.85], [0.019, 7.886, 3.068], [2.672, 9.689, 5.458], [1.109, 11.304, 1.765], [1.897, 4.609, 0.618], [12.199, 11.801, 5.136], [10.814, 0.466, 2.23], [3.744, 11.753, 5.324], [12.365, 8.533, 9.221], [5.952, 2.353, 3.628], [6.589, 10.623, 10.238], [11.557, 8.532, 7.051], [6.211, 9.655, 6.46], [1.868, 11.737, 8.534], [2.687, 6.933, 10.563], [8.443, 2.682, 6.88], [9.675, 7.26, 7.442], [0.293, 11.634, 12.455], [0.482, 6.491, 9.958], [3.31, 2.957, 12.618], [6.295, 10.919, 12.543], [5.596, 11.266, 3.896], [9.942, 0.971, 7.547], [9.418, 5.882, 5.599], [3.914, 5.437, 9.199], [4.942, 5.532, 5.204], [2.761, 3.469, 8.799], [11.027, 0.924, 9.642], [6.057, 3.942, 1.867], [10.605, 10.404, 6.095], [9.24, 0.535, 3.968], [9.718, 12.264, 10.831]]}}, "structure_relaxed_by_dft": {"cubic_cell_side_angstrom": 12.828, "positions_angstrom": {"H": [[5.861, 9.304, 10.049], [9.331, 2.953, 1.672], [2.414, 1.865, 12.026], [0.38, 3.494, 10.533], [9.763, 2.474, 12.108], [11.785, 5.403, 7.085], [0.802, 6.617, 7.362], [6.105, 7.074, 10.045], [5.698, 4.011, 7.654], [3.057, 8.341, 10.148], [1.166, 10.78, 7.628], [1.281, 9.566, 5.928], [4.045, 3.606, 11.499], [0.252, 0.319, 12.401], [5.574, 1.801, 6.804], [7.639, 1.421, 10.277], [10.606, 4.254, 3.249], [3.454, 10.045, 11.712], [10.433, 8.812, 1.546], [12.511, 3.878, 2.514], [6.09, 7.7, 0.126], [5.29, 1.853, 10.77], [7.494, 2.18, 12.381], [8.344, 4.425, 12.657], [2.016, 12.37, 2.302], [10.218, 10.629, 0.565], [6.276, 4.091, 11.514], [11.856, 1.566, 2.484], [6.454, 5.838, 7.925], [3.843, 9.488, 1.961], [11.012, 4.059, 10.842], [2.742, 9.009, 4.131], [8.312, 0.445, 0.86], [2.818, 1.919, 2.322], [0.66, 1.62, 8.168], [11.505, 2.159, 4.964], [1.193, 11.166, 11.395], [9.193, 3.023, 9.605], [1.224, 1.178, 10.438], [3.784, 12.422, 11.383], [6.741, 0.053, 5.851], [2.4, 10.92, 9.679], [8.354, 7.329, 12.019], [8.801, 0.366, 11.719], [3.041, 2.495, 9.853], [10.446, 0.516, 0.836], [12.728, 8.909, 0.134], [12.156, 2.441, 12.264], [1.461, 1.682, 4.245], [1.83, 9.949, 1.97], [3.768, 9.381, 8.316], [2.99, 12.753, 4.464], [4.948, 6.356, 2.196], [4.667, 4.432, 1.632], [0.621, 9.496, 9.542], [10.243, 6.399, 1.535], [11.378, 4.835, 0.159], [10.163, 4.521, 5.568], [1.749, 1.937, 6.336], [5.212, 5.064, 9.751], [7.84, 6.565, 1.678], [0.746, 11.799, 5.763], [3.323, 11.564, 0.749], [4.271, 2.289, 0.639], [0.701, 4.403, 12.56], [12.053, 3.086, 6.656], [10.036, 6.607, 4.463], [7.977, 8.759, 1.25], [2.951, 6.992, 3.283], [12.617, 6.274, 11.279], [1.558, 4.511, 6.487], [4.273, 0.488, 1.714], [3.397, 7.503, 0.798], [12.442, 7.978, 5.991]], "Si": [[0.594, 4.228, 9.258], [4.03, 11.28, 12.313], [5.105, 9.213, 2.719], [9.23, 9.605, 4.384], [3.698, 12.722, 7.485], [9.547, 3.978, 8.516], [7.828, 8.668, 7.823], [10.996, 10.879, 12.15], [2.34, 6.818, 0.013], [4.444, 7.027, 3.418], [6.315, 2.664, 7.754], [1.061, 4.405, 2.748], [7.957, 11.41, 3.507], [9.236, 3.827, 2.883], [3.887, 6.461, 7.04], [0.487, 0.629, 9.272], [7.327, 12.28, 1.338], [1.672, 5.995, 6.33], [8.854, 10.579, 9.596], [10.985, 0.877, 5.528], [9.703, 7.124, 11.408], [4.149, 8.786, 6.999], [11.977, 11.349, 2.919], [0.763, 6.203, 4.188], [5.503, 0.278, 2.514], [7.11, 3.586, 12.638], [7.587, 8.229, 5.313], [6.986, 11.834, 6.89], [7.017, 6.803, 8.901], [4.167, 3.207, 4.898], [11.013, 2.658, 11.332], [10.947, 9.247, 2.876], [0.194, 7.556, 0.716], [10.509, 9.165, 10.599], [7.594, 5.448, 2.626], [11.739, 4.055, 7.729], [11.08, 6.283, 0.305], [3.145, 2.155, 6.83], [6.268, 1.473, 9.72], [9.182, 11.605, 7.537], [9.175, 6.095, 9.352], [8.162, 2.488, 4.499], [2.328, 2.65, 3.522], [6.541, 8.905, 0.885], [5.697, 12.268, 8.77], [7.235, 5.974, 4.86], [12.802, 7.875, 3.025], [2.675, 9.696, 5.44], [1.154, 11.262, 1.805], [1.909, 4.625, 0.582], [12.209, 11.815, 5.184], [10.855, 0.476, 2.266], [3.722, 11.761, 5.312], [12.348, 8.539, 9.237], [5.962, 2.303, 3.632], [6.588, 10.595, 10.231], [11.575, 8.55, 7.055], [6.23, 9.684, 6.407], [1.849, 11.712, 8.551], [2.661, 6.954, 10.524], [8.433, 2.691, 6.888], [9.692, 7.285, 7.402], [0.338, 11.662, 12.505], [0.452, 6.477, 9.952], [3.281, 2.939, 12.58], [6.31, 10.909, 12.548], [5.587, 11.215, 3.904], [9.922, 0.981, 7.587], [9.448, 5.823, 5.6], [3.889, 5.427, 9.19], [4.953, 5.512, 5.204], [2.749, 3.458, 8.759], [11.041, 0.971, 9.682], [6.039, 3.904, 1.871], [10.588, 10.426, 6.133], [9.25, 0.501, 3.98], [9.725, 12.351, 10.923]]}}, "run_times": ["melt and quenches on learned NEPs in LAMMPS, and an anneal on PET-MAD-S 1.6, 6 runs (151 atoms): 4,436 to 7,321 s each on 4 vCPUs (AMD EPYC, Intel Xeon).", "r²SCAN+rVV10 relaxation in VASP, 6 runs (151 atoms): 380 to 1,554 s each on 16 vCPUs (AMD EPYC, Intel Xeon).", "r²SCAN response to a field in VASP, 4 runs (151 atoms): 523 to 1,270 s each on 16 vCPUs (AMD EPYC, Intel Xeon).", "r²SCAN+rVV10 force constants in VASP, 3 runs (151 atoms): 516 to 807 s each on 16 vCPUs (AMD EPYC).", "r²SCAN+rVV10 elastic constants in VASP, 6 runs (151 atoms): 769 to 1,863 s each on 16 vCPUs (AMD EPYC, Intel Xeon).", "HSE06 levels in VASP, 4 runs (151 atoms): 65 to 123 s each on 16 vCPUs (AMD EPYC, Intel Xeon).", "r²SCAN optical spectrum in VASP, 4 runs (151 atoms): 467 to 671 s each on 16 vCPUs (AMD EPYC).", "r²SCAN+rVV10 force constants in VASP, with no result: 685 s on 16 vCPUs (AMD EPYC)."]}